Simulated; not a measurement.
{"formula": "GdCrBr6", "space_group": "C2", "property": "Bader charges", "method": {"name": "r²SCAN+U+rVV10 (U = 1 eV on Cr), with Bader's analysis of the density", "program": "our DFT code", "known_error": "In our tests on over 100 crystals, our DFT code's and VASP's mean charges of an element differed by 0.01 e in the median, and by about 0.3 e at most, in perchlorates, where our DFT code's match a calculation with all the electrons."}, "notes": ["A Bader charge is not an oxidation state: in a salt it's usually smaller, and in an alloy it also counts how the atoms share the space.", "Our own script averages the atoms' charges, and gives any maximum of the density on a bond between two like atoms of a non-metal or metalloid to those atoms.", "The remaining notes are on the crystal's structure and ground state.", "In our tests on five chlorides and bromides, the gap in r²SCAN with a U was up to 1.5 eV too narrow.", "r²SCAN+U+rVV10 can choose the wrong magnetic order, or give one to a crystal that really has none."], "caution": "The crystal's structure or ground state is in some doubt; see the notes after the results.", "values": {"mean_charges_e": {"Gd": 2.0, "Cr": 1.49, "Br": -0.58}, "mean_basin_volumes_Å3": {"Gd": 16.9, "Cr": 10.2, "Br": 36.3}}, "structure": {"cell": {"a": 6.755, "b": 11.694, "c": 6.614, "beta": 109.77}, "sites": [["Gd", "2a", 0, 0, 0], ["Cr", "2a", 0, 0.3324, 0], ["Br", "4c", 0.2246, 0.3304, 0.763], ["Br", "4c", 0.231, 0.1824, 0.2461], ["Br", "4c", 0.2285, 0.4842, 0.2428]], "relaxed_in": "r²SCAN+U+rVV10 (U = 1 eV on Cr)", "starting_structure": "a calculated one from the Open Quantum Materials Database"}, "ground_state": {"method": "r²SCAN+U+rVV10", "program": "our DFT code", "energy_above_hull_meV_per_atom": 38, "magnetic_order": "ferrimagnetic", "kind_of_order_is_decided_in_this_method": false}, "notes_on_the_results": {"notes": ["The remaining notes are on the crystal's structure and ground state.", "The magnetic order is undecided, since the lowest states are too close to rank with confidence.", "The gap depends on the order: in r²SCAN+U+rVV10 and on the same k-points, another state, with opposed spins and no net moment, has a gap that is 0.17 eV wider."]}, "run_times": {"this_property": ["Our DFT code, r²SCAN+U+rVV10 single point with Bader charges (8 atoms, 192 k-points, spin-polarised): 53 s on 16 vCPUs (Intel Xeon)."]}}